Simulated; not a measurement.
{"formula": "K4In3RuO8", "space_group": "R-3m", "property": "relaxed structure and formation energy", "method": {"name": "r²SCAN", "program": "dft", "known_error": "On oxides and halides in our tests, it missed measured formation enthalpies by 0.07 eV per atom and volumes by 1% on average. Its competing phases and elements may have used any of our builds. Put on one zero, their energies agreed within 0.13 meV per atom in nine of ten, but about one magnetic run in fifty ended in another state."}, "notes": ["A learned potential took the relaxation's first steps, and DFT finished it. No distortion of lower symmetry was looked for, except any that an order of spins or orbitals brings, so the crystal may be unstable against one.", "The hull is built from a list of measured and predicted phases of these elements, in the same method. Most of those were relaxed by a learned potential and then loosely by DFT, which in a few left the potential's cell as it was.", "In our tests the cohesive energies of 22 transition metals missed by 0.4 eV per atom on average, and a compound carries its elements' errors in proportion.", "A label such as K1 counts that element's sites, in the structure's order.", "The formation energy is relative to bcc K, tetragonal In, hcp Ru and O₂ molecules.", "Our list of phases has no other structure of this formula, so none was compared.", "The calculation leaves out spin–orbit coupling, which is strong on Ru, and can change or remove the moments, and with them the order and any gap.", "r²SCAN can choose the wrong magnetic order, or give one to a crystal that really has none."], "caution": "Some of these results are doubtful; see the notes after them.", "structure": {"cell": {"a": 6.572, "c": 18.061}, "sites": [["K", "3a", 0, 0, 0], ["K", "9e", 0.5, 0, 0], ["In", "9d", 0.5, 0, 0.5], ["Ru", "3b", 0, 0, 0.5], ["O", "6c", 0, 0, 0.2294], ["O", "18h", 0.161, 0.839, 0.5601]], "relaxed_in": "r²SCAN", "before_relaxation": {"source": "a calculated one from the Alexandria database", "space_group": "R-3m", "cell": {"a": 6.68, "c": 18.237}, "sites": [["K", "3a", 0, 0, 0], ["K", "9e", 0.5, 0, 0], ["In", "9d", 0.5, 0, 0.5], ["Ru", "3b", 0, 0, 0.5], ["O", "6c", 0, 0, 0.2299], ["O", "18h", 0.1591, 0.8409, 0.56]]}}, "values": {"formation_energy_eV_per_atom": -1.649, "energy_above_hull_meV_per_atom": 48, "cohesive_energy_eV_per_atom": 4.13, "band_gap_eV": 0.68, "density_g_per_cm3": 5.38, "volume_Å3_per_atom": 14.07, "magnetic_order": "antiferromagnetic", "kind_of_order_is_decided_in_this_method": true, "net_moment_μB_per_formula_unit": 0.0, "dimensions_of_bonding": 3, "is_polar": false, "nearest_neighbours_Å": {"Ru–O": 2.13, "In–O": 2.21, "K–O": 2.67}, "neighbours": {"K1": "6 O at 2.75 Å [KO₆ octahedron, angles 76 to 104°]", "K2": "6 O (2 at 2.67 and 4 at 2.68 Å)", "In": "6 O at 2.21 Å [InO₆ octahedron, angles 80 to 100°]", "Ru": "6 O at 2.13 Å [RuO₆ octahedron, angles 84 to 96°]", "O1": "3 In at 2.21 Å and 3 K at 2.67 Å", "O2": "1 Ru at 2.13 Å, 2 In at 2.21 Å and 3 K (2 at 2.68 and 1 at 2.75 Å)"}, "shortest_distances_of_other_pairs_Å": {"K–K": 3.29, "In–In": 3.29, "In–Ru": 3.29, "K–In": 3.56, "K–Ru": 3.56}, "lowest_mixture_of_other_formulas": [{"formula": "KInO2", "space_group": "R-3m", "share_of_atoms": 0.75, "formation_energy_eV_per_atom": -1.816, "structure_is_from": "the Materials Project"}, {"formula": "K3Ru2O6", "space_group": "R3", "share_of_atoms": 0.229, "formation_energy_eV_per_atom": -1.464, "structure_is_by_analogy": true}, {"formula": "Ru", "share_of_atoms": 0.021}], "energy_above_that_mixture_meV_per_atom": 48}, "notes_on_the_results": {"notes": ["Through its 6 O, In shares edges with 4 In and 2 Ru. Through its 6 O, Ru shares edges with 6 In. That count leaves out K.", "A distortion to a lower symmetry strains the crystal by up to 0.7% and shifts atoms by up to 0.04 Å, which is averaged out in the structure that is given. Before that averaging, Ru has 6 O (4 at 2.11 and 2 at 2.17 Å).", "Whether the band gap is direct is left open, since the calculated cell, of 32 atoms, is nearly 8 copies of a smaller one, whose bands it folds together.", "Without a U, the gap in r²SCAN of a compound with moments on an open d shell can be several times too narrow."]}, "run_times": {"relaxation_and_ground_state": ["The learned potential PET-MAD, first guess at the structure, which DFT may not use (16 atoms): 10 s on 4 vCPUs (Intel Xeon).", "r²SCAN single point, 4 runs (16 atoms, spin-polarised): from 9 s (108 k-points, light settings) to 11 s (128 k-points, light settings) on 4 vCPUs (AMD EPYC), summing to 41 s.", "r²SCAN single point, 2 runs (spin-polarised): 26 s (32 atoms, 64 k-points, light settings) and 60 s (16 atoms, 1,024 k-points) on 16 vCPUs (Intel Xeon).", "r²SCAN relaxation (16 atoms, 200 k-points, spin-polarised, 5 steps): 56 s on 16 vCPUs (Intel Xeon).", "r²SCAN single point (16 atoms, 5×5×5 k-mesh, light settings): 5 s on 4 vCPUs (AMD EPYC).", "r²SCAN single point, 14 runs (spin-polarised): from 10 s (16 atoms, 108 k-points, light settings) to 48 s (32 atoms, 90 k-points) on 16 vCPUs, summing to 5.5 min.", "r²SCAN relaxation, 2 runs (spin-polarised): 70 s (16 atoms, 100 k-points, 9 steps) and 87 s (32 atoms, 50 k-points, 4 steps) on 16 vCPUs (Intel Xeon).", "r²SCAN single point with band energies, 2 runs (32 atoms, 90 k-points, spin-polarised): 51 s (bands at 14 k-points) and 2.3 min (bands at 133 k-points) on 16 vCPUs (Intel Xeon).", "Together these used 3.7 vCPU-hours."]}}